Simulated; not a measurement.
{"material": "amorphous Si₀.₆Sr₀.₄O₀.₉₇N₀.₄₂ on 4H-SiC", "family": "amorphous insulators on GaN and silicon carbide", "design": {"channel": "4H-SiC", "host": "Si", "guest": "Sr", "share": 0.4, "nitrogen": 0.3}, "what": "one periodic stack of amorphous Si₀.₆Sr₀.₄O₀.₉₇N₀.₄₂ and 4H-SiC(0001), with two interfaces", "formula": "Sr18C120H24N22O51Si147", "method": "Quenched from the melt with the learned potential PET-MAD, and partly relaxed in r²SCAN with the channel's inner planes held. The barriers use this stack's line-up, HSE06 edges for the channel, and dielectric-dependent PBE0 edges for the vibrating glass. The channel is two mirrored halves, whose backs are capped with hydrogen and face each other across a gap.", "check_against_measurements": {"summary": "Barriers for holes were compared with 18 photoemission values from three groups, mostly of simple oxides on GaN. A change of insulator within one group's values was 0.63 eV off, against 1.03 eV for predicting no change, but among the metal oxides alone it was hardly better than predicting no change. Barriers for electrons failed the same check (1.6 eV off, no better than no change), and oxynitrides, the interface's own dipole and the other properties are unchecked.", "properties": {"barrier for holes": {"bar": "missed, with an error in a change of 0.63 eV, where 0.5 was allowed and predicting no change gives 1.03", "least_change_taken_as_resolved": "0.65 eV"}}, "failed": {"barrier for electrons": "an error in a change of 1.63 eV, against a bar of 0.50 and 1.60 for predicting no change"}}, "known_limit": "Against 12 measured cases on GaN and SiC, ten of this method's conduction edges were within about 0.8 eV, as often high as low. MgO's was about 3 eV too low, and that of an oxide of Al and Ti 1.5 eV too high. So a change in the barrier for electrons between insulators was no better than predicting none.", "caveats": ["By our own rule, a cell is partly crystallised if its cations' strongest Bragg peak is over half a perfect crystal's. Glassy ones have 0.15 to 0.4 of it, and some lie between.", "The hybrid's gaps of these glasses can miss those of real films by about 2 eV either way. Silica's is 9.9 eV against a measured 8.9 (Afanas'ev and Stesmans, 2000), and MgO's barriers on GaN are 2.3 eV for holes and 0.1 for electrons, against a measured 1.2 and 2.8 (Supardan and colleagues, 2019)."], "against_photoemission": "This very pair wasn't compared. In the check's SiO₂ on 4H-SiC, the insulator's conduction edge over the channel's valence edge is 0.13 eV above one group's measured value, and the barrier for holes is 0.88 eV above one group's measured value. Nitrogen moves the valence edge, and this design may miss by another amount.", "quench_ps": 13.8, "partly_crystallised": false, "strongest_bragg_peak_of_the_cations": 0.185, "barriers_ev": {"electrons": 0.568, "holes": 2.123}, "r2scan_gap_at_one_k_point_ev": 2.341, "largest_force_left_ev_angstrom": 0.087, "structure_from_learned_potential": {"lattice_angstrom": [[9.228, 5.328, 0.0], [-9.228, 5.328, 0.0], [0.0, 0.0, 46.315]], "sites_fractional": [["Si", 0.006, 0.5037, 0.5921], ["Si", 0.17, 0.8373, 0.5906], ["Si", 0.0008, 0.0057, 0.5916], ["Si", 0.1703, 0.3432, 0.5953], ["Si", 0.3391, 0.6734, 0.5907], ["Si", 0.3401, 0.1706, 0.5906], ["Si", 0.504, 0.5007, 0.5924], ["Si", 0.6739, 0.8383, 0.594], ["Si", 0.5052, 0.0035, 0.5906], ["Si", 0.6674, 0.3329, 0.5899], ["Si", 0.8332, 0.6662, 0.5939], ["Si", 0.8369, 0.1691, 0.5899], ["C", 0.1696, 0.6702, 0.5778], ["C", 0.3366, 0.0026, 0.5772], ["C", 0.1715, 0.1732, 0.5803], ["C", 0.3363, 0.5044, 0.5791], ["C", 0.5063, 0.8377, 0.5783], ["C", 0.5031, 0.3349, 0.5769], ["C", 0.6699, 0.6699, 0.5789], ["C", 0.8364, 0.0025, 0.5771], ["C", 0.6695, 0.1681, 0.5772], ["C", 0.8366, 0.501, 0.5792], ["C", 0.0019, 0.8368, 0.5796], ["C", 0.0039, 0.3374, 0.5784], ["Si", 0.1669, 0.6669, 0.5371], ["Si", 0.3338, 0.0003, 0.5368], ["Si", 0.1674, 0.1684, 0.5381], ["Si", 0.3336, 0.5007, 0.538], ["Si", 0.5016, 0.8339, 0.5374], ["Si", 0.5004, 0.3338, 0.5368], ["Si", 0.6672, 0.6676, 0.5382], ["Si", 0.8335, 0.9996, 0.537], ["Si", 0.6669, 0.1665, 0.5367], ["Si", 0.8338, 0.5002, 0.5377], ["Si", 0.9997, 0.8338, 0.5379], ["Si", 0.0012, 0.3343, 0.5376], ["C", 0.1667, 0.5, 0.5238], ["C", 0.3333, 0.8333, 0.5238], ["C", 0.1667, 1.0, 0.5238], ["C", 0.3333, 0.3333, 0.5238], ["C", 0.5, 0.6667, 0.5238], ["C", 0.5, 0.1667, 0.5238], ["C", 0.6667, 0.5, 0.5238], ["C", 0.8333, 0.8333, 0.5238], ["C", 0.6667, 1.0, 0.5238], ["C", 0.8333, 0.3333, 0.5238], ["C", 0.0, 0.6667, 0.5238], ["C", 0.0, 0.1667, 0.5238], ["Si", 0.1667, 0.5, 0.483], ["Si", 0.3333, 0.8333, 0.483], ["Si", 0.1667, 1.0, 0.483], ["Si", 0.3333, 0.3333, 0.483], ["Si", 0.5, 0.6667, 0.483], ["Si", 0.5, 0.1667, 0.483], ["Si", 0.6667, 0.5, 0.483], ["Si", 0.8333, 0.8333, 0.483], ["Si", 0.6667, 1.0, 0.483], ["Si", 0.8333, 0.3333, 0.483], ["Si", 0.0, 0.6667, 0.483], ["Si", 0.0, 0.1667, 0.483], ["C", 0.1667, 0.6667, 0.4693], ["C", 0.3333, 0.0, 0.4693], ["C", 0.1667, 0.1667, 0.4693], ["C", 0.3333, 0.5, 0.4693], ["C", 0.5, 0.8333, 0.4693], ["C", 0.5, 0.3333, 0.4693], ["C", 0.6667, 0.6667, 0.4693], ["C", 0.8333, 0.0, 0.4693], ["C", 0.6667, 0.1667, 0.4693], ["C", 0.8333, 0.5, 0.4693], ["C", 0.0, 0.8333, 0.4693], ["C", 0.0, 0.3333, 0.4693], ["Si", 0.1667, 0.6667, 0.4286], ["Si", 0.3333, 0.0, 0.4286], ["Si", 0.1667, 0.1667, 0.4286], ["Si", 0.3333, 0.5, 0.4286], ["Si", 0.5, 0.8333, 0.4286], ["Si", 0.5, 0.3333, 0.4286], ["Si", 0.6667, 0.6667, 0.4286], ["Si", 0.8333, 0.0, 0.4286], ["Si", 0.6667, 0.1667, 0.4286], ["Si", 0.8333, 0.5, 0.4286], ["Si", 0.0, 0.8333, 0.4286], ["Si", 0.0, 0.3333, 0.4286], ["C", 1.0, 0.5, 0.4151], ["C", 0.1667, 0.8333, 0.4151], ["C", 0.0, 0.0, 0.4151], ["C", 0.1667, 0.3333, 0.4151], ["C", 0.3333, 0.6667, 0.4151], ["C", 0.3333, 0.1667, 0.4151], ["C", 0.5, 0.5, 0.4151], ["C", 0.6667, 0.8333, 0.4151], ["C", 0.5, 1.0, 0.4151], ["C", 0.6667, 0.3333, 0.4151], ["C", 0.8333, 0.6667, 0.4151], ["C", 0.8333, 0.1667, 0.4151], ["Si", 1.0, 0.5, 0.3742], ["Si", 0.1667, 0.8333, 0.3742], ["Si", 0.0, 0.0, 0.3742], ["Si", 0.1667, 0.3333, 0.3742], ["Si", 0.3333, 0.6667, 0.3742], ["Si", 0.3333, 0.1667, 0.3742], ["Si", 0.5, 0.5, 0.3742], ["Si", 0.6667, 0.8333, 0.3742], ["Si", 0.5, 1.0, 0.3742], ["Si", 0.6667, 0.3333, 0.3742], ["Si", 0.8333, 0.6667, 0.3742], ["Si", 0.8333, 0.1667, 0.3742], ["C", 0.1667, 0.6667, 0.3606], ["C", 0.3333, 0.0, 0.3606], ["C", 0.1667, 0.1667, 0.3606], ["C", 0.3333, 0.5, 0.3606], ["C", 0.5, 0.8333, 0.3606], ["C", 0.5, 0.3333, 0.3606], ["C", 0.6667, 0.6667, 0.3606], ["C", 0.8333, 0.0, 0.3606], ["C", 0.6667, 0.1667, 0.3606], ["C", 0.8333, 0.5, 0.3606], ["C", 0.0, 0.8333, 0.3606], ["C", 0.0, 0.3333, 0.3606], ["H", 0.1667, 0.6667, 0.3375], ["H", 0.3333, 0.0, 0.3375], ["H", 0.1667, 0.1667, 0.3375], ["H", 0.3333, 0.5, 0.3375], ["H", 0.5, 0.8333, 0.3375], ["H", 0.5, 0.3333, 0.3375], ["H", 0.6667, 0.6667, 0.3375], ["H", 0.8333, 0.0, 0.3375], ["H", 0.6667, 0.1667, 0.3375], ["H", 0.8333, 0.5, 0.3375], ["H", 0.0, 0.8333, 0.3375], ["H", 0.0, 0.3333, 0.3375], ["Si", 0.995, 0.5017, 0.9998], ["Si", 0.1617, 0.8338, 0.9994], ["Si", 0.9988, 0.0009, 0.0002], ["Si", 0.1639, 0.3336, 0.0001], ["Si", 0.329, 0.6652, 0.0019], ["Si", 0.325, 0.1637, 0.9965], ["Si", 0.4929, 0.5009, 0.9968], ["Si", 0.6632, 0.833, 0.0005], ["Si", 0.4967, 0.9994, 0.0012], ["Si", 0.6623, 0.3335, 0.9977], ["Si", 0.8309, 0.6671, 0.0018], ["Si", 0.829, 0.1655, 0.0012], ["C", 0.1615, 0.6672, 0.0133], ["C", 0.3302, 0.9992, 0.0126], ["C", 0.1632, 0.1658, 0.0136], ["C", 0.3307, 0.4997, 0.0149], ["C", 0.4983, 0.8339, 0.014], ["C", 0.4949, 0.3322, 0.0108], ["C", 0.6628, 0.6666, 0.0125], ["C", 0.8307, 0.9994, 0.0133], ["C", 0.6632, 0.1671, 0.0135], ["C", 0.828, 0.4983, 0.0139], ["C", 0.9973, 0.8346, 0.0144], ["C", 0.9939, 0.3332, 0.0129], ["Si", 0.1653, 0.6667, 0.0543], ["Si", 0.3326, 0.0001, 0.0538], ["Si", 0.1669, 0.1667, 0.054], ["Si", 0.3333, 0.4994, 0.0545], ["Si", 0.4998, 0.8333, 0.0548], ["Si", 0.4985, 0.333, 0.0528], ["Si", 0.6653, 0.6662, 0.054], ["Si", 0.8334, 0.9999, 0.0545], ["Si", 0.6661, 0.1674, 0.0544], ["Si", 0.8321, 0.4992, 0.0544], ["Si", 0.0001, 0.8339, 0.0547], ["Si", 0.999, 0.3336, 0.0542], ["C", 0.1667, 0.5, 0.0678], ["C", 0.3333, 0.8333, 0.0678], ["C", 0.1667, 1.0, 0.0678], ["C", 0.3333, 0.3333, 0.0678], ["C", 0.5, 0.6667, 0.0678], ["C", 0.5, 0.1667, 0.0678], ["C", 0.6667, 0.5, 0.0678], ["C", 0.8333, 0.8333, 0.0678], ["C", 0.6667, 1.0, 0.0678], ["C", 0.8333, 0.3333, 0.0678], ["C", 0.0, 0.6667, 0.0678], ["C", 0.0, 0.1667, 0.0678], ["Si", 0.1667, 0.5, 0.1087], ["Si", 0.3333, 0.8333, 0.1087], ["Si", 0.1667, 1.0, 0.1087], ["Si", 0.3333, 0.3333, 0.1087], ["Si", 0.5, 0.6667, 0.1087], ["Si", 0.5, 0.1667, 0.1087], ["Si", 0.6667, 0.5, 0.1087], ["Si", 0.8333, 0.8333, 0.1087], ["Si", 0.6667, 1.0, 0.1087], ["Si", 0.8333, 0.3333, 0.1087], ["Si", 0.0, 0.6667, 0.1087], ["Si", 0.0, 0.1667, 0.1087], ["C", 0.1667, 0.6667, 0.1223], ["C", 0.3333, 0.0, 0.1223], ["C", 0.1667, 0.1667, 0.1223], ["C", 0.3333, 0.5, 0.1223], ["C", 0.5, 0.8333, 0.1223], ["C", 0.5, 0.3333, 0.1223], ["C", 0.6667, 0.6667, 0.1223], ["C", 0.8333, 0.0, 0.1223], ["C", 0.6667, 0.1667, 0.1223], ["C", 0.8333, 0.5, 0.1223], ["C", 0.0, 0.8333, 0.1223], ["C", 0.0, 0.3333, 0.1223], ["Si", 0.1667, 0.6667, 0.1631], ["Si", 0.3333, 0.0, 0.1631], ["Si", 0.1667, 0.1667, 0.1631], ["Si", 0.3333, 0.5, 0.1631], ["Si", 0.5, 0.8333, 0.1631], ["Si", 0.5, 0.3333, 0.1631], ["Si", 0.6667, 0.6667, 0.1631], ["Si", 0.8333, 0.0, 0.1631], ["Si", 0.6667, 0.1667, 0.1631], ["Si", 0.8333, 0.5, 0.1631], ["Si", 0.0, 0.8333, 0.1631], ["Si", 0.0, 0.3333, 0.1631], ["C", 1.0, 0.5, 0.1766], ["C", 0.1667, 0.8333, 0.1766], ["C", 0.0, 0.0, 0.1766], ["C", 0.1667, 0.3333, 0.1766], ["C", 0.3333, 0.6667, 0.1766], ["C", 0.3333, 0.1667, 0.1766], ["C", 0.5, 0.5, 0.1766], ["C", 0.6667, 0.8333, 0.1766], ["C", 0.5, 1.0, 0.1766], ["C", 0.6667, 0.3333, 0.1766], ["C", 0.8333, 0.6667, 0.1766], ["C", 0.8333, 0.1667, 0.1766], ["Si", 1.0, 0.5, 0.2175], ["Si", 0.1667, 0.8333, 0.2175], ["Si", 0.0, 0.0, 0.2175], ["Si", 0.1667, 0.3333, 0.2175], ["Si", 0.3333, 0.6667, 0.2175], ["Si", 0.3333, 0.1667, 0.2175], ["Si", 0.5, 0.5, 0.2175], ["Si", 0.6667, 0.8333, 0.2175], ["Si", 0.5, 1.0, 0.2175], ["Si", 0.6667, 0.3333, 0.2175], ["Si", 0.8333, 0.6667, 0.2175], ["Si", 0.8333, 0.1667, 0.2175], ["C", 0.1667, 0.6667, 0.2311], ["C", 0.3333, 0.0, 0.2311], ["C", 0.1667, 0.1667, 0.2311], ["C", 0.3333, 0.5, 0.2311], ["C", 0.5, 0.8333, 0.2311], ["C", 0.5, 0.3333, 0.2311], ["C", 0.6667, 0.6667, 0.2311], ["C", 0.8333, 0.0, 0.2311], ["C", 0.6667, 0.1667, 0.2311], ["C", 0.8333, 0.5, 0.2311], ["C", 0.0, 0.8333, 0.2311], ["C", 0.0, 0.3333, 0.2311], ["H", 0.1667, 0.6667, 0.2542], ["H", 0.3333, 0.0, 0.2542], ["H", 0.1667, 0.1667, 0.2542], ["H", 0.3333, 0.5, 0.2542], ["H", 0.5, 0.8333, 0.2542], ["H", 0.5, 0.3333, 0.2542], ["H", 0.6667, 0.6667, 0.2542], ["H", 0.8333, 0.0, 0.2542], ["H", 0.6667, 0.1667, 0.2542], ["H", 0.8333, 0.5, 0.2542], ["H", 0.0, 0.8333, 0.2542], ["H", 0.0, 0.3333, 0.2542], ["O", 0.1693, 0.9794, 0.759], ["N", 0.0306, 0.4241, 0.8262], ["Si", 0.1881, 0.7013, 0.6905], ["O", 0.3153, 0.451, 0.8341], ["Sr", 0.6841, 0.6719, 0.9268], ["O", 0.203, 0.7866, 0.7228], ["O", 0.8032, 0.8359, 0.818], ["Si", 0.7855, 0.6175, 0.7232], ["O", 0.6476, 0.3031, 0.6255], ["O", 0.1554, 0.9949, 0.701], ["Sr", 0.4712, 0.1436, 0.9264], ["N", 0.2138, 0.5542, 0.6816], ["O", 0.093, 0.2986, 0.869], ["O", 0.7418, 0.6349, 0.6902], ["Si", 0.1877, 0.1246, 0.7815], ["O", 0.6593, 0.2236, 0.8089], ["O", 0.1088, 0.2833, 0.7045], ["Sr", 0.8734, 0.1283, 0.8231], ["N", 0.1674, 0.3493, 0.9644], ["Si", 0.8028, 0.3228, 0.7403], ["Si", 0.5258, 0.6503, 0.7446], ["O", 0.6564, 0.975, 0.8588], ["N", 0.2443, 0.6077, 0.8694], ["Sr", 0.0213, 0.2293, 0.9235], ["Si", 0.7872, 0.7233, 0.8433], ["O", 0.2188, 0.0752, 0.8132], ["Si", 0.1651, 0.4429, 0.848], ["O", 0.1155, 0.7902, 0.868], ["O", 0.9519, 0.3419, 0.6703], ["Si", 0.8333, 0.0195, 0.6415], ["O", 0.851, 0.3362, 0.914], ["O", 0.8416, 0.6705, 0.9661], ["O", 0.4502, 0.6065, 0.7791], ["N", 0.8656, 0.0514, 0.6774], ["Si", 0.2599, 0.4437, 0.7015], ["N", 0.9804, 0.5152, 0.9619], ["O", 0.519, 0.9985, 0.9648], ["Si", 0.3389, 0.8474, 0.639], ["O", 0.0283, 0.1065, 0.7828], ["N", 0.6719, 0.3247, 0.9605], ["Sr", 0.5389, 0.6382, 0.6616], ["O", 0.838, 0.6563, 0.6283], ["O", 0.6684, 0.8581, 0.9636], ["N", 0.3206, 0.2909, 0.7694], ["Si", 0.1441, 0.9917, 0.9479], ["O", 0.3709, 0.4029, 0.686], ["Si", 0.0095, 0.8192, 0.8939], ["N", 0.2995, 0.1315, 0.9606], ["O", 0.3441, 0.7056, 0.6266], ["Sr", 0.9515, 0.8282, 0.6658], ["O", 0.8335, 0.157, 0.6252], ["Sr", 0.3104, 0.7525, 0.7661], ["Sr", 0.6968, 0.4622, 0.7906], ["Si", 0.2703, 0.7863, 0.8637], ["O", 0.9425, 0.7766, 0.7308], ["O", 0.3348, 0.838, 0.6742], ["O", 0.3615, 0.1679, 0.6267], ["Sr", 0.0671, 0.811, 0.8109], ["O", 0.8888, 0.3614, 0.7722], ["O", 0.8115, 0.1453, 0.9638], ["Si", 0.1199, 0.8898, 0.7279], ["O", 0.7047, 0.0252, 0.7836], ["N", 0.8726, 0.8119, 0.8737], ["O", 0.9867, 0.0175, 0.6277], ["Si", 0.6616, 0.999, 0.9518], ["N", 0.6554, 0.6064, 0.7462], ["O", 0.5131, 0.7525, 0.8981], ["N", 0.1174, 0.985, 0.911], ["N", 0.4022, 0.9237, 0.8839], ["Si", 0.098, 0.4443, 0.6503], ["O", 0.5626, 0.809, 0.7332], ["Si", 0.3068, 0.4402, 0.7671], ["O", 0.0672, 0.6286, 0.7836], ["Sr", 0.9219, 0.5049, 0.8721], ["O", 0.0034, 0.9982, 0.9641], ["O", 0.4449, 0.9889, 0.7844], ["O", 0.5033, 0.4833, 0.6262], ["Sr", 0.5536, 0.7978, 0.8183], ["O", 0.5221, 0.1913, 0.6755], ["Si", 0.3151, 0.504, 0.9547], ["O", 0.6296, 0.2075, 0.7523], ["Si", 0.9362, 0.2179, 0.6936], ["O", 0.1921, 0.8437, 0.6267], ["Si", 0.4524, 0.4572, 0.8526], ["N", 0.489, 0.0067, 0.629], ["O", 0.0236, 0.512, 0.628], ["Si", 0.5052, 0.1689, 0.6413], ["N", 0.9436, 0.6678, 0.9148], ["Sr", 0.1749, 0.1284, 0.8628], ["O", 0.6003, 0.605, 0.8425], ["O", 0.839, 0.6094, 0.8318], ["Si", 0.8297, 0.3798, 0.9455], ["Si", 0.5586, 0.9215, 0.8875], ["O", 0.4264, 0.4923, 0.8857], ["O", 0.267, 0.5173, 0.9214], ["Si", 0.0362, 0.4684, 0.791], ["Sr", 0.2014, 0.1824, 0.6624], ["O", 0.1661, 0.4489, 0.7765], ["Sr", 0.4427, 0.0852, 0.8339], ["N", 0.3485, 0.5222, 0.7329], ["N", 0.7891, 0.4606, 0.7263], ["Sr", 0.8425, 0.9748, 0.7483], ["N", 0.8291, 0.2043, 0.7209], ["O", 0.3267, 0.6571, 0.9669], ["N", 0.4793, 0.5185, 0.9606], ["O", 0.4464, 0.305, 0.853], ["N", 0.6931, 0.8605, 0.6307], ["Si", 0.6123, 0.1094, 0.782], ["Si", 0.9873, 0.6749, 0.9495], ["Sr", 0.8049, 0.4656, 0.6645], ["O", 0.6559, 0.0123, 0.917], ["O", 0.3026, 0.8133, 0.8294], ["O", 0.0391, 0.67, 0.6779], ["Sr", 0.5938, 0.0112, 0.6971], ["Si", 0.361, 0.5987, 0.8939], ["N", 0.1663, 0.3595, 0.6317], ["Sr", 0.4822, 0.3143, 0.7224], ["N", 0.1348, 0.8302, 0.9619]]}, "structure_after_r2scan": {"lattice_angstrom": [[9.228, 5.328, 0.0], [-9.228, 5.328, 0.0], [0.0, 0.0, 46.315]], "sites_fractional": [["Si", 0.006, 0.5017, 0.5921], ["Si", 0.17, 0.8356, 0.5907], ["Si", 0.0013, 0.0039, 0.5914], ["Si", 0.1704, 0.341, 0.5952], ["Si", 0.3389, 0.6716, 0.5906], ["Si", 0.3405, 0.169, 0.5905], ["Si", 0.5034, 0.499, 0.5924], ["Si", 0.6738, 0.8364, 0.5939], ["Si", 0.5049, 0.0016, 0.5903], ["Si", 0.6675, 0.3315, 0.59], ["Si", 0.8325, 0.6638, 0.5941], ["Si", 0.8368, 0.1675, 0.5901], ["C", 0.1693, 0.6686, 0.5779], ["C", 0.3363, 0.0011, 0.5772], ["C", 0.1719, 0.1714, 0.5804], ["C", 0.3362, 0.503, 0.5791], ["C", 0.5061, 0.836, 0.5782], ["C", 0.5033, 0.3338, 0.577], ["C", 0.6697, 0.6681, 0.579], ["C", 0.8367, 0.0014, 0.5771], ["C", 0.6699, 0.167, 0.5773], ["C", 0.8368, 0.4995, 0.5794], ["C", 0.0017, 0.8348, 0.5798], ["C", 0.0036, 0.3355, 0.5784], ["Si", 0.1668, 0.6665, 0.5372], ["Si", 0.3337, 0.0001, 0.5368], ["Si", 0.1676, 0.1681, 0.5381], ["Si", 0.3335, 0.5005, 0.538], ["Si", 0.5017, 0.8336, 0.5374], ["Si", 0.5005, 0.3336, 0.5369], ["Si", 0.6672, 0.6673, 0.5382], ["Si", 0.8335, 0.9995, 0.5371], ["Si", 0.6669, 0.1663, 0.5368], ["Si", 0.8337, 0.4998, 0.5378], ["Si", 0.9997, 0.8334, 0.5379], ["Si", 0.001, 0.3339, 0.5376], ["C", 0.1667, 0.5, 0.5238], ["C", 0.3333, 0.8333, 0.5238], ["C", 0.1667, 1.0, 0.5238], ["C", 0.3333, 0.3333, 0.5238], ["C", 0.5, 0.6667, 0.5238], ["C", 0.5, 0.1667, 0.5238], ["C", 0.6667, 0.5, 0.5238], ["C", 0.8333, 0.8333, 0.5238], ["C", 0.6667, 1.0, 0.5238], ["C", 0.8333, 0.3333, 0.5238], ["C", 0.0, 0.6667, 0.5238], ["C", 0.0, 0.1667, 0.5238], ["Si", 0.1667, 0.5, 0.483], ["Si", 0.3333, 0.8333, 0.483], ["Si", 0.1667, 1.0, 0.483], ["Si", 0.3333, 0.3333, 0.483], ["Si", 0.5, 0.6667, 0.483], ["Si", 0.5, 0.1667, 0.483], ["Si", 0.6667, 0.5, 0.483], ["Si", 0.8333, 0.8333, 0.483], ["Si", 0.6667, 1.0, 0.483], ["Si", 0.8333, 0.3333, 0.483], ["Si", 0.0, 0.6667, 0.483], ["Si", 0.0, 0.1667, 0.483], ["C", 0.1667, 0.6667, 0.4693], ["C", 0.3333, 0.0, 0.4693], ["C", 0.1667, 0.1667, 0.4693], ["C", 0.3333, 0.5, 0.4693], ["C", 0.5, 0.8333, 0.4693], ["C", 0.5, 0.3333, 0.4693], ["C", 0.6667, 0.6667, 0.4693], ["C", 0.8333, 0.0, 0.4693], ["C", 0.6667, 0.1667, 0.4693], ["C", 0.8333, 0.5, 0.4693], ["C", 0.0, 0.8333, 0.4693], ["C", 0.0, 0.3333, 0.4693], ["Si", 0.1667, 0.6667, 0.4286], ["Si", 0.3333, 0.0, 0.4286], ["Si", 0.1667, 0.1667, 0.4286], ["Si", 0.3333, 0.5, 0.4286], ["Si", 0.5, 0.8333, 0.4286], ["Si", 0.5, 0.3333, 0.4286], ["Si", 0.6667, 0.6667, 0.4286], ["Si", 0.8333, 0.0, 0.4286], ["Si", 0.6667, 0.1667, 0.4286], ["Si", 0.8333, 0.5, 0.4286], ["Si", 0.0, 0.8333, 0.4286], ["Si", 0.0, 0.3333, 0.4286], ["C", 1.0, 0.5, 0.4151], ["C", 0.1667, 0.8333, 0.4151], ["C", 0.0, 0.0, 0.4151], ["C", 0.1667, 0.3333, 0.4151], ["C", 0.3333, 0.6667, 0.4151], ["C", 0.3333, 0.1667, 0.4151], ["C", 0.5, 0.5, 0.4151], ["C", 0.6667, 0.8333, 0.4151], ["C", 0.5, 1.0, 0.4151], ["C", 0.6667, 0.3333, 0.4151], ["C", 0.8333, 0.6667, 0.4151], ["C", 0.8333, 0.1667, 0.4151], ["Si", 1.0, 0.5, 0.3742], ["Si", 0.1667, 0.8333, 0.3742], ["Si", 0.0, 0.0, 0.3742], ["Si", 0.1667, 0.3333, 0.3742], ["Si", 0.3333, 0.6667, 0.3742], ["Si", 0.3333, 0.1667, 0.3742], ["Si", 0.5, 0.5, 0.3742], ["Si", 0.6667, 0.8333, 0.3742], ["Si", 0.5, 1.0, 0.3742], ["Si", 0.6667, 0.3333, 0.3742], ["Si", 0.8333, 0.6667, 0.3742], ["Si", 0.8333, 0.1667, 0.3742], ["C", 0.1667, 0.6667, 0.3606], ["C", 0.3333, 0.0, 0.3606], ["C", 0.1667, 0.1667, 0.3606], ["C", 0.3333, 0.5, 0.3606], ["C", 0.5, 0.8333, 0.3606], ["C", 0.5, 0.3333, 0.3606], ["C", 0.6667, 0.6667, 0.3606], ["C", 0.8333, 0.0, 0.3606], ["C", 0.6667, 0.1667, 0.3606], ["C", 0.8333, 0.5, 0.3606], ["C", 0.0, 0.8333, 0.3606], ["C", 0.0, 0.3333, 0.3606], ["H", 0.1667, 0.6667, 0.3375], ["H", 0.3333, 0.0, 0.3375], ["H", 0.1667, 0.1667, 0.3375], ["H", 0.3333, 0.5, 0.3375], ["H", 0.5, 0.8333, 0.3375], ["H", 0.5, 0.3333, 0.3375], ["H", 0.6667, 0.6667, 0.3375], ["H", 0.8333, 0.0, 0.3375], ["H", 0.6667, 0.1667, 0.3375], ["H", 0.8333, 0.5, 0.3375], ["H", 0.0, 0.8333, 0.3375], ["H", 0.0, 0.3333, 0.3375], ["Si", 0.9945, 0.4989, 0.9998], ["Si", 0.1617, 0.8314, 0.9996], ["Si", 0.999, 0.999, 0.0001], ["Si", 0.1635, 0.3312, 0.0003], ["Si", 0.3288, 0.6632, 0.0016], ["Si", 0.3252, 0.1614, 0.9967], ["Si", 0.4938, 0.4988, 0.997], ["Si", 0.6635, 0.8307, 0.0008], ["Si", 0.4973, 0.9971, 0.0014], ["Si", 0.6622, 0.3313, 0.9978], ["Si", 0.8314, 0.6657, 0.002], ["Si", 0.829, 0.1629, 0.0012], ["C", 0.1619, 0.6651, 0.0132], ["C", 0.3309, 0.9974, 0.0125], ["C", 0.1634, 0.1641, 0.0136], ["C", 0.3308, 0.4983, 0.0149], ["C", 0.4978, 0.8313, 0.014], ["C", 0.495, 0.3305, 0.0108], ["C", 0.6634, 0.6648, 0.0126], ["C", 0.8311, 0.9976, 0.0133], ["C", 0.6635, 0.1652, 0.0135], ["C", 0.8281, 0.4969, 0.0139], ["C", 0.9977, 0.8332, 0.0145], ["C", 0.9937, 0.3308, 0.0129], ["Si", 0.1653, 0.6662, 0.0542], ["Si", 0.3327, 0.9996, 0.0539], ["Si", 0.1668, 0.1664, 0.054], ["Si", 0.3333, 0.4991, 0.0545], ["Si", 0.4996, 0.8327, 0.0547], ["Si", 0.4985, 0.3327, 0.0528], ["Si", 0.6654, 0.6659, 0.0541], ["Si", 0.8335, 0.9997, 0.0545], ["Si", 0.6661, 0.1671, 0.0543], ["Si", 0.8319, 0.4988, 0.0543], ["Si", 0.0001, 0.8338, 0.0547], ["Si", 0.9986, 0.333, 0.0542], ["C", 0.1667, 0.5, 0.0678], ["C", 0.3333, 0.8333, 0.0678], ["C", 0.1667, 1.0, 0.0678], ["C", 0.3333, 0.3333, 0.0678], ["C", 0.5, 0.6667, 0.0678], ["C", 0.5, 0.1667, 0.0678], ["C", 0.6667, 0.5, 0.0678], ["C", 0.8333, 0.8333, 0.0678], ["C", 0.6667, 1.0, 0.0678], ["C", 0.8333, 0.3333, 0.0678], ["C", 0.0, 0.6667, 0.0678], ["C", 0.0, 0.1667, 0.0678], ["Si", 0.1667, 0.5, 0.1087], ["Si", 0.3333, 0.8333, 0.1087], ["Si", 0.1667, 1.0, 0.1087], ["Si", 0.3333, 0.3333, 0.1087], ["Si", 0.5, 0.6667, 0.1087], ["Si", 0.5, 0.1667, 0.1087], ["Si", 0.6667, 0.5, 0.1087], ["Si", 0.8333, 0.8333, 0.1087], ["Si", 0.6667, 1.0, 0.1087], ["Si", 0.8333, 0.3333, 0.1087], ["Si", 0.0, 0.6667, 0.1087], ["Si", 0.0, 0.1667, 0.1087], ["C", 0.1667, 0.6667, 0.1223], ["C", 0.3333, 0.0, 0.1223], ["C", 0.1667, 0.1667, 0.1223], ["C", 0.3333, 0.5, 0.1223], ["C", 0.5, 0.8333, 0.1223], ["C", 0.5, 0.3333, 0.1223], ["C", 0.6667, 0.6667, 0.1223], ["C", 0.8333, 0.0, 0.1223], ["C", 0.6667, 0.1667, 0.1223], ["C", 0.8333, 0.5, 0.1223], ["C", 0.0, 0.8333, 0.1223], ["C", 0.0, 0.3333, 0.1223], ["Si", 0.1667, 0.6667, 0.1631], ["Si", 0.3333, 0.0, 0.1631], ["Si", 0.1667, 0.1667, 0.1631], ["Si", 0.3333, 0.5, 0.1631], ["Si", 0.5, 0.8333, 0.1631], ["Si", 0.5, 0.3333, 0.1631], ["Si", 0.6667, 0.6667, 0.1631], ["Si", 0.8333, 0.0, 0.1631], ["Si", 0.6667, 0.1667, 0.1631], ["Si", 0.8333, 0.5, 0.1631], ["Si", 0.0, 0.8333, 0.1631], ["Si", 0.0, 0.3333, 0.1631], ["C", 1.0, 0.5, 0.1766], ["C", 0.1667, 0.8333, 0.1766], ["C", 0.0, 0.0, 0.1766], ["C", 0.1667, 0.3333, 0.1766], ["C", 0.3333, 0.6667, 0.1766], ["C", 0.3333, 0.1667, 0.1766], ["C", 0.5, 0.5, 0.1766], ["C", 0.6667, 0.8333, 0.1766], ["C", 0.5, 1.0, 0.1766], ["C", 0.6667, 0.3333, 0.1766], ["C", 0.8333, 0.6667, 0.1766], ["C", 0.8333, 0.1667, 0.1766], ["Si", 1.0, 0.5, 0.2175], ["Si", 0.1667, 0.8333, 0.2175], ["Si", 0.0, 0.0, 0.2175], ["Si", 0.1667, 0.3333, 0.2175], ["Si", 0.3333, 0.6667, 0.2175], ["Si", 0.3333, 0.1667, 0.2175], ["Si", 0.5, 0.5, 0.2175], ["Si", 0.6667, 0.8333, 0.2175], ["Si", 0.5, 1.0, 0.2175], ["Si", 0.6667, 0.3333, 0.2175], ["Si", 0.8333, 0.6667, 0.2175], ["Si", 0.8333, 0.1667, 0.2175], ["C", 0.1667, 0.6667, 0.2311], ["C", 0.3333, 0.0, 0.2311], ["C", 0.1667, 0.1667, 0.2311], ["C", 0.3333, 0.5, 0.2311], ["C", 0.5, 0.8333, 0.2311], ["C", 0.5, 0.3333, 0.2311], ["C", 0.6667, 0.6667, 0.2311], ["C", 0.8333, 0.0, 0.2311], ["C", 0.6667, 0.1667, 0.2311], ["C", 0.8333, 0.5, 0.2311], ["C", 0.0, 0.8333, 0.2311], ["C", 0.0, 0.3333, 0.2311], ["H", 0.1667, 0.6667, 0.2542], ["H", 0.3333, 0.0, 0.2542], ["H", 0.1667, 0.1667, 0.2542], ["H", 0.3333, 0.5, 0.2542], ["H", 0.5, 0.8333, 0.2542], ["H", 0.5, 0.3333, 0.2542], ["H", 0.6667, 0.6667, 0.2542], ["H", 0.8333, 0.0, 0.2542], ["H", 0.6667, 0.1667, 0.2542], ["H", 0.8333, 0.5, 0.2542], ["H", 0.0, 0.8333, 0.2542], ["H", 0.0, 0.3333, 0.2542], ["O", 0.1842, 0.9703, 0.7597], ["N", 0.0281, 0.4117, 0.8265], ["Si", 0.1917, 0.696, 0.6903], ["O", 0.3129, 0.4381, 0.8334], ["Sr", 0.6882, 0.6713, 0.9277], ["O", 0.2077, 0.7795, 0.7228], ["O", 0.8099, 0.8362, 0.8182], ["Si", 0.7905, 0.6078, 0.7243], ["O", 0.6482, 0.3007, 0.6257], ["O", 0.1528, 0.986, 0.702], ["Sr", 0.4683, 0.1295, 0.9273], ["N", 0.2176, 0.5498, 0.6819], ["O", 0.0958, 0.2869, 0.8688], ["O", 0.7513, 0.6353, 0.6915], ["Si", 0.1995, 0.1142, 0.782], ["O", 0.6571, 0.2211, 0.8082], ["O", 0.113, 0.2793, 0.7042], ["Sr", 0.8919, 0.1135, 0.8246], ["N", 0.1684, 0.3474, 0.9646], ["Si", 0.8048, 0.315, 0.7402], ["Si", 0.53, 0.6385, 0.7455], ["O", 0.6544, 0.967, 0.8587], ["N", 0.2438, 0.5955, 0.8692], ["Sr", 0.0229, 0.2275, 0.9242], ["Si", 0.7874, 0.7221, 0.8437], ["O", 0.2286, 0.0651, 0.8141], ["Si", 0.164, 0.4323, 0.8479], ["O", 0.1126, 0.777, 0.8683], ["O", 0.9551, 0.3391, 0.6706], ["Si", 0.8347, 0.0165, 0.6413], ["O", 0.8466, 0.3304, 0.9137], ["O", 0.8435, 0.6687, 0.9663], ["O", 0.4546, 0.5932, 0.7802], ["N", 0.8699, 0.0477, 0.6772], ["Si", 0.2649, 0.4402, 0.7019], ["N", 0.9788, 0.5109, 0.9618], ["O", 0.5204, 0.9943, 0.9649], ["Si", 0.3402, 0.8449, 0.6389], ["O", 0.0385, 0.0915, 0.7829], ["N", 0.6702, 0.3209, 0.9605], ["Sr", 0.5505, 0.6359, 0.6618], ["O", 0.8345, 0.652, 0.6286], ["O", 0.6689, 0.8538, 0.9639], ["N", 0.3308, 0.2833, 0.7707], ["Si", 0.1443, 0.9869, 0.9479], ["O", 0.3764, 0.3999, 0.6864], ["Si", 0.0104, 0.8116, 0.8939], ["N", 0.2996, 0.1273, 0.9606], ["O", 0.3442, 0.703, 0.6265], ["Sr", 0.9569, 0.825, 0.6651], ["O", 0.8329, 0.1538, 0.6254], ["Sr", 0.3108, 0.7392, 0.7659], ["Sr", 0.6491, 0.4399, 0.7959], ["Si", 0.2676, 0.7733, 0.8637], ["O", 0.9477, 0.7651, 0.7334], ["O", 0.337, 0.8347, 0.6741], ["O", 0.3632, 0.1653, 0.6268], ["Sr", 0.062, 0.798, 0.8103], ["O", 0.8911, 0.3525, 0.7717], ["O", 0.8108, 0.1401, 0.9636], ["Si", 0.1234, 0.8802, 0.7286], ["O", 0.7312, 0.0363, 0.7843], ["N", 0.8722, 0.8057, 0.8744], ["O", 0.9878, 0.0151, 0.6276], ["Si", 0.6621, 0.9938, 0.9518], ["N", 0.6563, 0.5898, 0.7471], ["O", 0.5144, 0.7402, 0.8973], ["N", 0.1214, 0.9776, 0.9108], ["N", 0.3993, 0.9097, 0.884], ["Si", 0.0999, 0.4404, 0.6503], ["O", 0.5698, 0.8, 0.7354], ["Si", 0.3094, 0.4291, 0.7679], ["O", 0.0732, 0.6185, 0.7838], ["Sr", 0.9159, 0.4946, 0.871], ["O", 0.0046, 0.9961, 0.9638], ["O", 0.4666, 0.9682, 0.7864], ["O", 0.5007, 0.4802, 0.6262], ["Sr", 0.5619, 0.8059, 0.8158], ["O", 0.5228, 0.1849, 0.6755], ["Si", 0.317, 0.5005, 0.9547], ["O", 0.6305, 0.1932, 0.7517], ["Si", 0.9397, 0.2136, 0.6934], ["O", 0.1929, 0.8414, 0.6269], ["Si", 0.4571, 0.4578, 0.8509], ["N", 0.4897, 0.0036, 0.6288], ["O", 0.0241, 0.5075, 0.6282], ["Si", 0.5066, 0.1649, 0.6412], ["N", 0.9409, 0.6602, 0.915], ["Sr", 0.1994, 0.1342, 0.864], ["O", 0.5987, 0.6124, 0.8421], ["O", 0.8308, 0.602, 0.8322], ["Si", 0.8272, 0.3797, 0.9449], ["Si", 0.5568, 0.9093, 0.8874], ["O", 0.4231, 0.4763, 0.8845], ["O", 0.2699, 0.5085, 0.9211], ["Si", 0.0355, 0.4562, 0.7911], ["Sr", 0.2048, 0.1802, 0.6623], ["O", 0.1666, 0.4341, 0.7773], ["Sr", 0.4488, 0.0696, 0.8341], ["N", 0.3504, 0.5135, 0.7338], ["N", 0.7919, 0.4492, 0.7245], ["Sr", 0.8527, 0.9755, 0.7479], ["N", 0.8328, 0.1963, 0.721], ["O", 0.327, 0.6535, 0.9665], ["N", 0.4812, 0.5161, 0.9607], ["O", 0.4729, 0.3173, 0.8478], ["N", 0.6937, 0.8576, 0.6308], ["Si", 0.6264, 0.1062, 0.7823], ["Si", 0.9878, 0.6712, 0.9496], ["Sr", 0.8079, 0.4619, 0.6645], ["O", 0.6541, 0.001, 0.9169], ["O", 0.2979, 0.8006, 0.8294], ["O", 0.0425, 0.6658, 0.6781], ["Sr", 0.5967, 0.006, 0.6983], ["Si", 0.3615, 0.5868, 0.8933], ["N", 0.1662, 0.354, 0.6318], ["Sr", 0.4883, 0.3078, 0.7223], ["N", 0.1351, 0.8265, 0.962]]}, "definitions": "The barrier for holes is the channel's valence edge less the insulator's, and that for electrons is the insulator's conduction edge less the channel's. By our own rule, the glass's valence edge passes over one filled level for every 20 anions, which in oxides usually puts it 0.2 to 0.7 eV under the highest, and with nitrogen can put it further. Its conduction edge passes over up to as many empty levels that are spread over fewer than ten atoms.", "run_times": ["r²SCAN and HSE06 on the channel's crystal (8 atoms): 8 s on 16 vCPUs (Intel Xeon).", "melt, quench and vibrations of the glass with PET-MAD, 6 runs (115 atoms): 3,086 to 3,284 s each on 4 vCPUs (AMD EPYC).", "r²SCAN relaxation of the glass in the DFT code, 6 runs (115 atoms): 226 to 850 s each on 16 vCPUs (AMD EPYC, Intel Xeon).", "levels of the glass in the DFT code, once with HSE06 and twice with dielectric-dependent PBE0, 6 runs (115 atoms): 249 to 459 s each on 16 vCPUs (AMD EPYC, Intel Xeon).", "melt and quench of the insulator on the channel with PET-MAD, 10 runs (286 atoms): 946 to 1,832 s each on 16 vCPUs (AMD EPYC, Intel Xeon).", "r²SCAN relaxation of the stack in the DFT code, 10 runs (382 atoms): 162 to 600 s each on 16 vCPUs (AMD EPYC, Intel Xeon)."]}